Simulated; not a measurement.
{"formula": "MgO2", "space_group": "Pa-3", "property": "phonon-limited carrier mobility", "of": {"carriers": "electrons"}, "method": {"name": "Iterated Boltzmann equation with all phonons and electron–phonon matrix elements in PBEsol at the structure given, dipoles and quadrupoles included, on bands that our own script fitted to HSE06's, without spin–orbit coupling", "program": "ABINIT 10.8.3, and our DFT code for HSE06's bands"}, "notes": ["The remaining notes are on the crystal's structure and ground state.", "The gap in r²SCAN is typically 20 to 30% too narrow, by our tests."], "caution": "Some of these results are doubtful; see the notes after them.", "structure": {"cell": {"a": 4.834}, "sites": [["Mg", "4a", 0, 0, 0], ["O", "8c", 0.4112, 0.4112, 0.4112]], "relaxed_in": "r²SCAN", "starting_structure": "a calculated one from the Materials Project"}, "values": {"drift_mobility_300K_cm2_per_V_s": 3.6, "weighted_mobility_300K_cm2_per_V_s": 190, "diffusion_coefficient_300K_cm2_per_s": 0.093, "momentum_relaxation_time_300K_fs": 4.9, "acoustic_branches_share_of_resistance_to_nearest_5_percent": 5, "conductivity_mass_300K_in_electron_masses": 2.4, "density_of_states_mass_of_all_valleys_300K_in_electron_masses": 14, "effective_density_of_states_300K_1e19_per_cm3": 130, "modelled_seebeck_coefficient_at_1e18_per_cm3_300K_microvolt_per_K": -760, "modelled_highest_power_factor_300K_microwatt_per_cm_K2": 15, "electronic_permittivity": 2.7, "static_permittivity": 6.2, "highest_phonon_energy_meV": 109}, "ground_state": {"method": "r²SCAN", "program": "our DFT code", "energy_above_hull_meV_per_atom": 121, "magnetic_order": "none"}, "notes_on_the_results": {"notes": ["At their thermal speed the carriers would travel less than 0.5 nm between collisions, so transport in bands, which the calculation assumes, doesn't hold.", "The electrons lie in 24 valleys near k = (0.25, 0.25, 0.21) in the cell's reciprocal vectors. The valleys' places and number are PBEsol's.", "The permittivities are PBEsol's, with its gap widened by 2.52 eV, as much as HSE06 widens it between PBEsol's edges. 1/ε∞ − 1/ε₀, together with the polar phonons' energy, sets how strongly those of long wavelength scatter. At shorter wavelengths the scattering keeps more of PBEsol's own screening.", "The Seebeck coefficient and the power factor are from a model with these carriers alone, in which the conductivity is a power of the energy, fitted to the Boltzmann equation's solution. The power factor is the highest within the doping that the model covers, at about 9 × 10²⁰ per cm³. The model leaves out scattering by dopants, screening by their carriers, and phonon drag. In our tests on 19 samples of seven crystals, within the doping that it covers, it gave 0.3 to 1.4 times the measured Seebeck coefficients, and typically 0.8 times. It gave 1.2 to 6 times four measured power factors. Whether a crystal with so wide a gap can be doped that far isn't calculated.", "With PBEsol's own bands (conductivity mass 3 mₑ) and electronic permittivity (3.1), the mobility would be about 0.68 times as high. With a third as many wavevectors for the carriers, the mobility is 5% higher.", "The electrons are scattered so strongly that they may be trapped as polarons and hop. Their mobility would then be far lower than this. Some of its O atoms are bonded to one another. A carrier can trap itself by changing such a bond's length, which this calculation leaves out, and its mobility would then be far lower."], "on_the_method": {"known_error": "It leaves out defects, dopants, polarons and two-phonon scattering, and our tests, in which ten mobilities came out 0.7 to 3.2 times those measured, had no carriers as slow as these."}}, "run_times": {"this_property": ["ABINIT, PBEsol search for band valleys with its ground state (12 atoms): 5.8 min on 32 vCPUs (Intel Xeon).", "ABINIT, PBEsol DFPT electron–phonon coupling with its ground state and iterative Boltzmann mobilities (12 atoms, 4×4×4 q-mesh, k-meshes up to 16×16×16 near the band edge): 2.5 h on 60 vCPUs (Intel Xeon)."]}}